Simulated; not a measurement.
{"formula": "Li6Pb2O7", "space_group": "P-1", "property": "lattice thermal conductivity", "of": {"temperature_K": 600}, "method": {"name": "the phonons' Boltzmann equation with three-phonon, four-phonon and isotope scattering, and wave-like tunnelling between branches, on forces from r²SCAN", "program": "The DFT code, phono3py 4.13 and FourPhonon 1.3, with our own scripts for the force constants", "known_error": "In our tests near 300 K, some in PBEsol, crystals that were too anharmonic for this method or had imaginary modes came out at 0.3 to 4 times the measured value."}, "notes": ["The crystal is taken as perfectly ordered, and any mixing of its elements on one kind of site, as in a solid solution, would usually lower the conductivity, and greatly if their masses differ widely.", "An element's sites are numbered in the order in which the structure lists them.", "Wavevectors q are in the reciprocal axes of the conventional cell.", "The vibrations are calculated without spin–orbit coupling, which can shift them with such heavy atoms.", "The remaining notes are on the crystal's structure and ground state.", "The gap in r²SCAN is typically 20 to 30% too narrow, by our tests."], "caution": "Some of these results are doubtful; see the notes after them.", "values": {"conductivity_W_per_m_K": null}, "structure": {"cell": {"a": 5.569, "b": 5.499, "c": 6.112, "alpha": 67.2, "beta": 85.45, "gamma": 81.47}, "sites": [["Li", "2i", 0.123, 0.3756, 0.6782], ["Li", "2i", 0.138, 0.2499, 0.1641], ["Li", "2i", 0.4829, 0.7627, 0.5786], ["Pb", "2i", 0.3492, 0.7466, 0.0694], ["O", "1a", 0, 0, 0], ["O", "2i", 0.2078, 0.4482, 0.3572], ["O", "2i", 0.2874, 0.5254, 0.8519], ["O", "2i", 0.4616, -0.0084, 0.2438]], "relaxed_in": "r²SCAN", "starting_structure": "a calculated one from the Open Quantum Materials Database"}, "ground_state": {"method": "r²SCAN", "program": "dft", "energy_above_hull_meV_per_atom": 16, "magnetic_order": "none"}, "notes_on_the_results": {"notes": ["The conductivity isn't settled, since at 600 K the calculated widths of its phonons are on average 32.4% of their frequencies, counting none as over 100%, and we trust this perturbation theory only up to 8%. Without four-phonon scattering, whose calculated rates are unsure once they are so high, the mean width would be 15.2%. The fitted force constants give no imaginary phonon.", "The solution itself came to 1.09 W/(m K), as a mean over directions. That and the figures below may be far off, and count as no values. In our tests, crystals that were too anharmonic mostly came out at 0.4 to 0.9 times their measured conductivities, but CuI at 4 times. The force constants were fitted to the forces in 142 randomly displaced supercells, with Born charges found by perturbation theory with r²SCAN.", "By direction, the solution came to 1.14 W/(m K) along a, 1.05 along b and 1.07 along c, and its principal values are 1.03, 1.05 and 1.19. The lowest lies 23° from b.", "The heat capacity is 3.40 MJ/(m³ K). In displacements as large as classical thermal motion's, the cubic forces are 26% of the harmonic ones. The strongest bonds set that figure, which says little of a loosely held atom. Over all the modes, most of which carry little heat, the phonons' widths are on average 32.4% of their frequencies, and would be 15.2% without four-phonon scattering. Four-phonon collisions make 42% of the scattering of those that carry the heat.", "Half of the heat is carried by phonons below 45 cm⁻¹, and nine tenths below 473, in a spectrum that reaches 703. Half is carried by free paths of over 3.1 nm, in modes that hold 0.31% of the heat capacity. Half is carried by phonons that are faster than 2.7 km/s, and half by those that live longer than 1.00 ps. These medians follow whichever modes still carry the heat, so more scattering can raise them.", "By frequency, in steps of 100 cm⁻¹ from zero, the shares of the heat are 64, 4, 8, 8, 8 and 4%, with 4% above 600. By branch, counted from the lowest at each wavevector, the first 6 carry 12, 40, 12, 0, 0 and 1%, and the other 39 together 34%.", "These are the 8 modes with the largest shares of the heat on this mesh of 567 wavevectors, each with its number of equivalent wavevectors, its frequency, speed and lifetime, and their joint share: branch 2 at q = (1/9, 0, 0), ×2, 20 cm⁻¹, 3.1 km/s, 16 ps, 7.7%; branch 2 at q = (1/9, 1/9, 0), ×2, 27 cm⁻¹, 3.5 km/s, 7.6 ps, 4.6%; branch 3 at q = (1/9, 0, 0), ×2, 27 cm⁻¹, 4.6 km/s, 3.4 ps, 3.7%; branch 2 at q = (0, 1/9, 0), ×2, 19 cm⁻¹, 2.8 km/s, 7.3 ps, 3.2%; branch 2 at q = (1/9, 1/9, 1/7), ×2, 31 cm⁻¹, 2.9 km/s, 5.8 ps, 2.5%; branch 2 at q = (0, 1/9, 1/7), ×2, 28 cm⁻¹, 3.1 km/s, 3.6 ps, 2.1%; branch 2 at q = (1/9, 0, −1/7), ×2, 31 cm⁻¹, 3.0 km/s, 3.9 ps, 1.7%; branch 1 at q = (0, 0, 1/7), ×2, 18 cm⁻¹, 2.2 km/s, 5.1 ps, 1.6%. The modes nearest Γ also stand for the longer waves that the mesh misses, so their shares, and those of the lowest frequencies, depend on the mesh. The four-phonon rates are sampled at random, so the lifetime and share of a mode that is scattered mostly that way can be far off.", "It would be 37% higher without four-phonon scattering, the same with one isotope of each element, and the same by relaxation times, which treat every collision as resisting the flow. Tunnelling between modes gives 75% of it, or 0.81 W/(m K), which is left out of the shares of the heat above. Our own correction for the longest sound waves, which phono3py's mesh samples poorly, gives 4% of the conductivity. In grains of 100 nm, whose walls scatter every phonon, it is 1.06 W/(m K), or 97% as much. That includes 0.81 W/(m K) of tunnelling, which was calculated again with the walls' scattering added to the modes' widths. Of the heat in those grains, tunnelling aside, half is carried below 50 cm⁻¹ and nine tenths below 484, and the lowest three branches carry 60%. With tunnelling, the conductivity within such a grain is 1.10 W/(m K) along a, 1.02 along b and 1.06 along c. Tunnelling isn't calculated again for the mean values without four-phonon scattering and with one isotope of each element, but is held at 0.81 W/(m K).", "By the fitted force constants, the lowest optical mode at Γ is 91 cm⁻¹, with 77% of its kinetic energy on O (75% on O1) and 22% on Li (18% on Li1); and the lowest mode of the waves that double the cell, at q = (1/2, 0, 1/2), is 34 cm⁻¹, with 57% of its kinetic energy on O (39% on O1 and 12% on O4) and 36% on Pb. Under 40 cm⁻¹ the fit can be off by tens of cm⁻¹, and can hide a weak instability. A mode can be low because its atoms are heavy, so these shares needn't show which atom is held most loosely.", "At 600 K its phonons are strongly damped. Heat then also shifts their frequencies, which is left out, and can change the value by a third or more.", "A separate calculation of its harmonic spectrum, by frozen waves, found no imaginary mode at its own wavevectors."]}, "run_times": {"this_property": ["Drawing of randomly displaced supercells: 3 s on 4 vCPUs (AMD EPYC).", "r²SCAN single point, 118 runs: from 5 s (60 atoms, 2×2×2 k-mesh) to 42 s (75 atoms, 6 k-points) on 16 vCPUs, summing to 26 min.", "r²SCAN single point, 28 runs (45 atoms): from 15 s (2×2×2 k-mesh) to 34 s (12 k-points) on 4 vCPUs (Intel Xeon), summing to 12 min.", "r²SCAN DFPT permittivity and Born charges with their ground state (15 atoms, 96 k-points, further k-points of its own for the field's response): 17 s on 16 vCPUs (AMD EPYC).", "phono3py and FourPhonon, phonon Boltzmann transport with three-phonon scattering and randomly sampled four-phonon processes, after a fit of force constants to given forces (15 atoms, 567 three-phonon q-points): 11 min on 16 vCPUs (AMD EPYC).", "Together these used 10 vCPU-hours."]}}